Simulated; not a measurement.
{"formula": "AgCd2GaS4", "space_group": "Pmn2_1", "property": "relaxed structure and ground state", "method": {"name": "LAK", "program": "VASP 6.6.1", "in_general": "The crystal is relaxed with density functional theory in VASP, a plane-wave PAW code, using LAK, a meta-GGA functional, with spin. DFT starts from a learned potential's guess (PET-MAD or PET-OMat) where that lies near the starting structure, and from the starting structure too where the guess goes far. A few collinear magnetic orders are tried wherever a moment survives, and the relaxation keeps the starting symmetry unless such an order lowers it. All this is at 0 K, for perfectly ordered crystals, without zero-point energy, spin–orbit coupling, a Hubbard U or long-range dispersion forces. VASP gives the energies, forces and stresses, and our own optimiser moves the atoms and the cell, with the stress corrected for the finite cutoff."}, "values": {"volume_Å3_per_atom": 24.64, "density_g_per_cm3": 4.47, "formation_energy_eV_per_atom": -0.836, "band_gap_eV": 1.85, "least_direct_gap_eV": 1.85, "magnetic_order": "none"}, "structure": {"cell": {"a": 8.333, "b": 7.026, "c": 6.733}, "sites": [["Ag", "2a", 0, 0.161, 0], ["Cd", "4b", 0.2471, 0.3237, 0.496], ["Ga", "2a", 0, 0.8216, 0.498], ["S", "2a", 0, 0.1319, 0.609], ["S", "2a", 0, 0.816, 0.1568], ["S", "4b", 0.2286, 0.6741, 0.6129]], "relaxed_in": "LAK", "starting_structure": "a measured one from the Crystallography Open Database", "before_relaxation": {"space_group": "Pmn2_1", "cell": {"a": 8.139, "b": 6.939, "c": 6.601}, "sites": [["Ag", "2a", 0, 0.161, 0], ["Cd", "4b", 0.2477, 0.3264, 0.4972], ["Ga", "2a", 0, 0.8257, 0.5002], ["S", "2a", 0, 0.1394, 0.6132], ["S", "2a", 0, 0.8222, 0.1461], ["S", "4b", 0.2357, 0.6725, 0.6132]]}}, "measured": ["Measured at an unlisted temperature: a = 8.139 Å, b = 6.939 Å and c = 6.601 Å (Pervukhina et al., Acta Crystallographica E, 2005; COD 2205826). The relaxed volume is 5.7% larger. In the measured cell, the relaxed fractional coordinates put every atom within 0.09 Å of its measured place."], "notes_on_the_results": {"notes": ["Relaxed AgCd₂GaS₄: space group Pmn2_1, 16 atoms in the primitive cell, 24.64 Å³ per atom, 4.47 g/cm³", "Neighbours: Ag has 4 S (2 at 2.64 and 2 at 2.65 Å) [AgS₄ tetrahedron, angles 107 to 117°]. Cd has 4 S (1 at 2.56, 1 at 2.58 and 2 at 2.59 Å) [CdS₄ tetrahedron]. Ga has 4 S at 2.30 Å [GaS₄ tetrahedron]. S1 has 1 Ga at 2.30 Å, 2 Cd at 2.58 Å and 1 Ag at 2.64 Å. S2 has 1 Ga at 2.30 Å, 2 Cd at 2.56 Å and 1 Ag at 2.64 Å. S3 has 1 Ga at 2.30 Å, 2 Cd at 2.59 Å and 1 Ag at 2.65 Å.", "Formation energy: −0.836 eV per atom, from fcc Ag (space group Fm-3m), hcp Cd (space group P6_3/mmc), α-Ga (space group Cmce) and orthorhombic S₈ (space group Fddd).", "Magnetism: no moments survive from a start with parallel spins.", "Band gap (LAK): 1.85 eV, direct, at Γ."]}, "run_times": {"this_calculation": ["VASP, LAK single point (16 atoms, 3×3×3 k-mesh, spin-polarised, light settings): 8.8 min on 4 vCPUs (AMD EPYC).", "VASP, LAK single point (16 atoms, 54 k-points): 3.5 min on 16 vCPUs (AMD EPYC).", "The learned potential PET-OMat, finite-difference Hessian to precondition DFT's relaxation (16 atoms): 9 s on 4 vCPUs (AMD EPYC).", "VASP, LAK relaxation (16 atoms, 3×3×3 k-mesh, 7 steps): 15 min on 16 vCPUs (AMD EPYC).", "VASP, LAK single point with band energies (16 atoms, 36 k-points, bands at 87 k-points): 13 min on 16 vCPUs (AMD EPYC).", "Together these used 8.9 vCPU-hours."]}}